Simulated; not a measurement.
{"formula": "Sc2Fe2B2C", "space_group": "C2/m", "property": "plasma frequency and Fermi velocity", "method": {"name": "r²SCAN", "program": "The DFT code and BoltzTraP2 26.3.1", "known_error": "In our tests on 28 metals, its plasma frequencies missed the measured ones by 13% in the median and were mostly too high, most of all in the magnets Fe and FeSn, at 1.7 and 2.6 times the measured."}, "notes": ["BoltzTraP2 interpolated the bands from 932 irreducible k-points. The sums over the Fermi surface are at 300 K, without spin–orbit coupling. The plasma frequency is Drude's, unscreened. All electrons are taken to have one mean free path λ, which isn't calculated. Correlations that make electrons heavier are left out.", "These are the figures of the magnetic order that is given, and can change much with that order.", "The remaining notes are on the crystal's structure and ground state.", "r²SCAN puts the magnetic metals Cr, Fe and Co too low in energy beside many of their compounds, so one that has been made can seem unstable, most of all where that element is among its competing phases."], "caution": "The crystal's structure or ground state is in some doubt; see the notes after the results.", "structure": {"cell": {"a": 9.807, "b": 3.408, "c": 6.045, "beta": 127.53}, "sites": [["Sc", "4i", 0.4358, 0, 0.6856], ["Fe", "4i", 0.2095, 0, 0.1034], ["B", "4i", 0.1708, 0, 0.7309], ["C", "2a", 0, 0, 0]], "relaxed_in": "r²SCAN", "starting_structure": "a calculated one from the Alexandria database"}, "values": {"plasma_frequency_eV": 3.07, "rms_fermi_velocity_1e5_m_per_s": 3.33, "resistivity_times_mean_free_path_1e-16_ohm_m2": 18.5, "lowest_plasma_frequency_eV": 1.48, "highest_plasma_frequency_eV": 4.29, "resistivity_times_mean_free_path_along_best_axis_1e-16_ohm_m2": 10.4, "resistivity_times_mean_free_path_along_worst_axis_1e-16_ohm_m2": 65.3}, "ground_state": {"method": "r²SCAN", "program": "dft", "energy_above_hull_meV_per_atom": 134, "magnetic_order": "antiferromagnetic", "kind_of_order_is_decided_in_this_method": false}, "notes_on_the_results": {"notes": ["The plasma frequency is 4.29 eV along b, 2.77 at 6° from the normal to the bc plane and 1.48 at 6° from c, with a root mean square of 3.07. On their own k-mesh, these sums have 0.37 states per eV and atom at the Fermi level.", "The resistivity times λ is 10.4 × 10⁻¹⁶ Ω m² along b, 19.7 at 6° from the normal to the bc plane and 65.3 at 6° from c, with a harmonic mean of 18.5.", "The remaining notes are on the crystal's structure and ground state.", "The magnetic order is undecided, since the lowest states are too close to rank with confidence. DFT often gives a metal weak moments that the real one lacks, so this one's may not be real."]}, "run_times": {"this_property": ["r²SCAN single point with band energies, 6 runs (14 atoms, 600 k-points, spin-polarised): from 40 s (bands at 130 k-points) to 58 s (bands at 466 k-points) on 16 vCPUs (AMD EPYC), summing to 4.7 min.", "BoltzTraP2, band interpolation and Boltzmann transport, 3 runs (14 atoms, 16 bands): from 7 s (130 irreducible k-points) to 10 s (932 irreducible k-points) on 4 vCPUs (Intel Xeon), summing to 24 s.", "Together these used 76 vCPU-minutes."]}}